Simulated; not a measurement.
{"material": "amorphous Si₅₈Al₃₃Sr₉ oxynitride with 50% N", "nominal_atomic_percent": {"Al": 13.77, "N": 29.13, "O": 29.13, "Si": 24.21, "Sr": 3.76}, "how_its_cells_were_made": "The learned potential PET-MAD-S 1.6 cooled 6 melts of about 102 atoms (starting temperature 3600 to 4400 K) at 80 to 97 K/ps, with its pressure corrected to DFT's, to 45% of their starting temperature, and then to 300 K in a few ps. VASP, in r²SCAN+rVV10 without spin, then relaxed each glass's atoms and volume at 0 K. Springs kept the hot anions from pairing. So fast a quench leaves more disorder than a real glass has, and the composition may really crystallise or unmix.", "cell": "Number 2 of 6. One cell's values scatter about the glass's.", "atoms_in_the_cell": {"Al": 14, "N": 30, "O": 30, "Si": 25, "Sr": 4}, "structure": {"method": "A learned potential's quench, last relaxed in r²SCAN+rVV10 by our DFT code.", "cubic_cell_side_angstrom": 10.741, "positions_angstrom": {"Al": [[1.0, 4.92, 1.16], [9.29, 4.75, 2.14], [3.4, 3.67, 1.78], [2.87, 3.15, 5.55], [6.25, 2.06, 10.02], [8.02, 10.18, 7.67], [3.94, 10.43, 5.3], [7.6, 1.04, 4.93], [3.71, 8.26, 7.83], [1.33, 2.13, 0.14], [4.33, 1.19, 0.79], [0.62, 5.27, 4.34], [3.61, 6.74, 1.6], [1.21, 7.33, 7.12]], "N": [[7.56, 0.93, 6.79], [8.93, 7.61, 4.02], [6.33, 4.13, 9.4], [5.12, 5.93, 0.63], [5.98, 0.45, 0.27], [3.93, 1.59, 5.21], [8.04, 4.97, 3.53], [0.07, 5.78, 2.59], [2.93, 7.31, 6.2], [8.67, 2.45, 5.16], [1.57, 3.15, 1.66], [8.05, 6.77, 1.43], [8.08, 2.25, 9.64], [2.63, 0.75, 0.26], [6.6, 9.58, 8.76], [3.79, 9.62, 9.17], [9.46, 10.46, 8.79], [10.4, 8.42, 1.79], [0.91, 7.18, 4.49], [4.6, 3.04, 0.41], [1.37, 0.57, 8.63], [2.26, 2.88, 7.29], [3.54, 7.4, 3.36], [6.24, 7.34, 2.91], [9.23, 5.02, 8.7], [0.87, 9.15, 7.13], [10.1, 2.19, 7.83], [2.34, 9.6, 4.78], [10.01, 3.36, 3.11], [10.07, 4.76, 5.63]], "O": [[0.96, 0.91, 6.04], [8.31, 8.88, 6.46], [0.76, 6.31, 10.39], [9.87, 4.71, 0.44], [2.73, 5.28, 1.42], [8.15, 9.46, 0.48], [4.25, 3.41, 3.28], [1.05, 1.16, 3.42], [1.09, 9.22, 9.89], [7.81, 3.6, 7.3], [4.58, 9.86, 6.89], [3.95, 4.64, 6.08], [5.09, 9.32, 4.42], [5.44, 6.74, 5.31], [5.91, 8.45, 0.48], [10.48, 1.48, 10.68], [3.65, 4.68, 9.11], [1.43, 3.56, 9.82], [4.25, 0.86, 2.53], [9.25, 7.38, 10.05], [10.37, 9.69, 4.81], [1.65, 3.74, 4.34], [10.26, 6.87, 7.31], [5.21, 1.29, 8.62], [1.19, 5.2, 7.73], [6.28, 1.57, 3.91], [4.89, 6.85, 7.75], [7.99, 10.22, 4.24], [2.67, 7.88, 0.65], [2.3, 7.38, 8.67]], "Si": [[0.29, 9.95, 8.49], [8.68, 2.23, 6.81], [0.8, 2.67, 3.13], [6.32, 7.0, 1.18], [9.09, 3.88, 4.46], [9.55, 1.4, 9.37], [1.01, 1.73, 7.43], [7.92, 3.8, 8.94], [4.27, 6.22, 6.35], [6.68, 9.73, 10.47], [5.06, 7.73, 4.04], [7.78, 6.61, 3.23], [0.95, 10.06, 5.67], [10.28, 5.24, 7.24], [5.1, 10.41, 8.38], [4.69, 1.91, 3.72], [8.89, 9.06, 4.93], [9.9, 5.87, 10.02], [1.72, 7.67, 10.15], [2.22, 4.08, 8.51], [10.5, 7.39, 3.14], [9.06, 8.12, 0.84], [2.49, 10.56, 9.65], [4.92, 4.53, 10.27], [2.43, 7.87, 4.6]], "Sr": [[1.59, 10.07, 2.22], [6.41, 10.17, 2.55], [7.43, 7.05, 7.78], [5.53, 2.87, 6.92]]}}, "density": {"method": "The volume that VASP's r²SCAN+rVV10 gave after the learned potential's quench.", "known_error": "It was 4% from the measured density (root mean square) in 45 oxide glasses and dense films.", "g_per_cm3": 3.12}, "thermal_conductivity": {"method": "Calculated by the harmonic theory of Allen and Feldman, in r²SCAN+rVV10 without spin, by our plane-wave PAW DFT code. That relaxed the cell's atoms again at its volume, to 0.003 eV/Å, and found its force constants by perturbation theory, at 500 eV and Γ. They were interpolated to 4×4×4 wavevectors, with the long-ranged forces of the Born charges. A mode's diffusivity sums its couplings to the others by the heat flux, and we gave that sum's delta function a Gaussian's standard deviation of 1.5 meV, which is four spacings of the lower half of the modes. The modes have Bose–Einstein statistics, and the structure is frozen at every temperature. Anharmonicity, the long free paths of sound waves, any electrons' heat and a film's interfaces are left out.", "known_error": "It usually reads low, and it failed its check on films. For about 55 bulk oxide glasses at room temperature, it gave a median 0.8 of the measured value, and 0.65 to 1.1 for eight in ten. About a quarter of those were measured as diffusivities, which we multiplied by our own heat capacities. For 19 oxide and nitride films the median was 0.8 too, but that range was 0.5 to 1.6, and it predicted the changes between one laboratory's films no better than assuming none. In–Zn and In–Ga–Zn oxides read 0.45 to 0.75, and no oxide of Hf or Zr could be checked. Other temperatures are nearly unchecked, and the cold values can be much lower still, as Si₃N₄'s was at 100 K.", "at_300_k_w_per_m_k": 1.06, "along_x_y_and_z_at_300_k_w_per_m_k": [1.09, 0.998, 1.1], "by_temperature_w_per_m_k": {"100 K": 0.425, "150 K": 0.656, "200 K": 0.832, "250 K": 0.964, "300 K": 1.06, "400 K": 1.2, "500 K": 1.28, "600 K": 1.33}}, "dielectric_response": {"method": "Perturbation theory in r²SCAN+rVV10 by our DFT code, on a shifted 2×2×2 mesh, with the ions' part from the harmonic modes at Γ. One soft mode can dominate that part in a cell.", "known_error": "These weren't themselves checked against measurements. In 356 oxide cells both constants were a median 2% above those of a method in VASP, whose static constant erred by about 25% against measured oxides. That one was 1.6 to 1.8 times too high for five of nine films with much La or Zr, and only 0.4 to 0.6 of the four highest measured constants, those of Nb₂O₅, SrTa₂O₆, LaLuO₃ and a bismuth borate.", "electronic_dielectric_constant": 3.31, "static_dielectric_constant": 8.42, "mean_born_charges_e": {"Al": 2.74, "N": -2.28, "O": -1.95, "Si": 3.14, "Sr": 2.53}}, "run_times": ["r²SCAN+rVV10 relaxation, perturbation theory with a field and Allen–Feldman sums in our DFT code (103 atoms): 423 s on 16 vCPUs (AMD EPYC)."]}